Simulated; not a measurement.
{"formula": "YOF", "space_group": "R-3m", "property": "a dopant's or impurity's charge states, levels and formation energy", "of": {"defect": "Ga on Y's site"}, "series": ["Guests on Y's site in YOF (R-3m)", "Ga on Y's site in different crystals"], "results": {"r²SCAN": {"method": {"name": "r²SCAN supercell at one k-point, searched from several starting structures in PBEsol, corrected for its size, and set against HSE06's band edges, with the energies of the states that are stable or nearly so from a larger supercell of 132 atoms", "program": "VASP 6.6.1 for the supercells and the alignment of the band edges, and our DFT code for the host's permittivities, gap in HSE06 and competing phases, with our own scripts for the search, the relaxations and the size correction", "known_error": "As it's run here, against 16 measured levels of s and p elements on a site (12 in Si or Ge), this method was 0.09 eV off on average, or 7% of the gap (34% at worst), where guessing mid-gap is 31% off. That passed our mark. It gave no value for 2 more. The tests of the method as it's run here weren't blind: the calculation, and our rules for which values count, were refined after results on those cases had been seen, though nothing was fitted to them. Formation energies were checked only for 8 interstitial 3d metals in Si, and were 0.43 eV (16%) from measured ones on average, and mostly too low.", "formation_energies": "They are VASP's, all lowered by 0.09 eV, which is our DFT code's difference from it on single points at a charge of 0, each with its own elements. That is because VASP's PAW files here are lighter. At a charge of +3 the shifted energy still lies about 0.14 eV above our DFT code's."}, "values": {"host_band_gap_in_HSE06_eV": 6.64, "stable_charges": [0, -2], "further_charges_may_be_stable": true, "transition_levels": [{"charges": "0/-2", "above_valence_band_eV": 4.98, "below_conduction_band_eV": 1.66}], "formation_energy_with_fermi_level_at_valence_band_top_eV": {"0": 1.29, "-1": 6.49, "-2": 11.25}, "formation_energy_with_fermi_level_in_mid_gap_eV": 1.29, "growth_for_these_energies": {"favours_the_defect": "most", "chemical_potentials_from_elements_at_0_K_eV": {"Ga": 0.0, "Y": -4.58}, "in_equilibrium_with": ["solid Y₃Ga₅O₁₂ from the Materials Project", "solid Y₃O₂F₅ (structure by analogy)"]}, "capture_of_a_carrier": {"charge_before": -2, "captures": "hole", "zero_phonon_line_eV": 4.76, "relaxation_energy_eV": 1.73, "mean_phonon_energy_meV": 43, "huang_rhys_factor": 40.1, "classical_barrier_to_nonradiative_capture_eV": 1.33, "emission_peak_if_radiative_eV": 3.03, "emission_width_at_300_K_eV": 0.78}}, "bader_charges": {"method": "Bader's partition of r²SCAN's density in our DFT code, on VASP's structures and spins, in units of e. They are usually much smaller than formal charges.", "by_the_cell's_charge": {"+3": {"guest": 2.04, "atom_that_it_replaces": 2.29, "nearest_neighbours": [{"element": "O", "count": 3, "mean_charge": -1.04, "in_the_perfect_crystal": -1.44}, {"element": "F", "count": 2, "mean_charge": -0.81, "in_the_perfect_crystal": -0.85}]}, "+2": {"guest": 2.04, "atom_that_it_replaces": 2.29, "nearest_neighbours": [{"element": "O", "count": 3, "mean_charge": -1.16, "in_the_perfect_crystal": -1.44}, {"element": "F", "count": 2, "mean_charge": -0.82, "in_the_perfect_crystal": -0.85}]}, "0": {"guest": 1.92, "atom_that_it_replaces": 2.29, "nearest_neighbours": [{"element": "O", "count": 4, "mean_charge": -1.4, "in_the_perfect_crystal": -1.44}]}, "−2": {"guest": 0.81, "atom_that_it_replaces": 2.29, "nearest_neighbours": [{"element": "O", "count": 4, "mean_charge": -1.42, "in_the_perfect_crystal": -1.44}, {"element": "F", "count": 4, "mean_charge": -0.85, "in_the_perfect_crystal": -0.85}]}}}, "second_code": {"method": "Our DFT code repeated the stable states in r²SCAN as single points on VASP's structures and spins, with its own PAW files and its own energies of the elements. It then searched each for a lower electronic state, with the spin free and the atoms held. The structures, the band edges, any change in a larger supercell and any hydrogen-like estimate are taken from the first calculation, so those aren't checked. For a localised carrier only the closed shell at its structure was repeated, since its energy is taken from that.", "levels_above_valence_band": {"(0/−2)": {"VASP_eV": 4.98, "dft_eV": 5.01, "difference_as_percent_of_the_gap": 0.5}}, "formation_energy_from_the_elements_in_mid_gap": {"VASP_eV": 5.96, "dft_eV": 5.87, "difference_as_percent": -1.5}, "search_by_charge": {"+3": "It found no state more than 0.05 eV lower.", "+2": "It found no state more than 0.05 eV lower.", "0": "It found no state more than 0.05 eV lower.", "−2": "It found no state more than 0.05 eV lower."}}, "g0w0": {"method": "Our DFT code ran G₀W₀ from r²SCAN, without spin–orbit coupling, on the host's own cell, with a k-mesh of 8×8×4, and on the defect's closed shells, with the supercell's 66 sites and one k-point. A closed shell's quasiparticle gives the level with the atoms held, and our own code corrects that for the cell's size, taking its charge as a point. VASP's energy of the relaxation that follows is added where an electron leaves, and subtracted where one arrives. A level that takes several electrons at once is the mean of its steps. These levels weren't converged in the cell's size or checked against measurements, and a d or f level can depend strongly on the functional from which G₀W₀ starts.", "host's_gap_eV": 7.62, "levels": {"(0/−2)": {"r²SCAN's_level_as_percent_of_HSE06's_gap": 75, "G₀W₀'s_level_above_its_valence_band_eV": 5.56, "as_percent_of_its_gap": 73, "steps": [{"from_charge": 0, "to_charge": -1, "G₀W₀'s_level_with_the_atoms_held_eV": 7.4, "r²SCAN's_relaxation_energy_eV": 1.38, "change_in_a_larger_supercell_eV": -0.04}, {"from_charge": -2, "to_charge": -1, "G₀W₀'s_level_with_the_atoms_held_eV": 3.41, "r²SCAN's_relaxation_energy_eV": 1.73, "change_in_a_larger_supercell_eV": -0.01}]}}}}, "HSE06": {"method": {"name": "HSE06 supercell at one k-point, with the atoms relaxed from where r²SCAN left them after a search in PBEsol, and also from where the other hybrid did, and corrected for its size, with r²SCAN's changes of energy in a larger supercell of 132 atoms", "program": "Our DFT code, after the semilocal runs in VASP 6.6.1, with our own scripts for the search, the relaxations and the size correction", "known_error": "As it's run here, against 18 measured levels of s and p elements on a site (13 in Si or Ge), this method was 0.08 eV off on average, or 9% of the gap (36% at worst), and mostly too high, where guessing mid-gap is 32% off. That passed our mark. The tests of the method as it's run here weren't blind: the calculation, and our rules for which values count, were refined after results on those cases had been seen, though nothing was fitted to them."}, "values": {"host_band_gap_eV": 6.64, "stable_charges": null, "transition_levels": [{"charges": "+2/0", "above_valence_band_eV": null, "below_conduction_band_eV": null}, {"charges": "0/-2", "above_valence_band_eV": 5.02, "below_conduction_band_eV": 1.62}]}}, "DD-RSH-CAM": {"method": {"name": "DD-RSH-CAM supercell at one k-point, with the atoms relaxed from where r²SCAN left them after a search in PBEsol, and corrected for its size, with r²SCAN's changes of energy in a larger supercell of 132 atoms", "program": "Our DFT code, after the semilocal runs in VASP 6.6.1, with our own scripts for the search, the relaxations and the size correction", "known_error": "As it's run here, against 16 measured levels of s and p elements on a site (13 in Si or Ge), this method was 0.10 eV off on average, or 10% of the gap (42% at worst), and mostly too high, where guessing mid-gap is 31% off. That passed our mark. It gave no value for 2 more. The tests of the method as it's run here weren't blind: the calculation, and our rules for which values count, were refined after results on those cases had been seen, though nothing was fitted to them."}, "values": {"host_band_gap_eV": 8.52, "stable_charges": null, "transition_levels": [{"charges": "+2/0", "above_valence_band_eV": null, "below_conduction_band_eV": null}, {"charges": "0/-2", "above_valence_band_eV": 6.42, "below_conduction_band_eV": 2.1}]}}}, "agreement": "This defect has no settled list of stable charges in HSE06 or DD-RSH-CAM, so the functionals aren't compared on those, or on whether it has donor or acceptor levels. The one level that can be compared is (0/−2): r²SCAN, HSE06 and DD-RSH-CAM put it 75%, 76% and 75% of the way up their gaps, and differ by 1% of the gap. Levels that aren't settled in HSE06 and DD-RSH-CAM are left out of this comparison, and may differ more. These results aren't independent: the hybrids start from r²SCAN's structures and spins, or from each other's, and try no other charge, and r²SCAN takes HSE06's band edges.", "formation_energy_from_the_elements_in_mid_gap": {"about": "The guest comes from its element at 0 K, and any atom that it replaces returns to its own, so no compound limits their chemical potentials. The Fermi level is in the middle of HSE06's gap, and each method has its own lowest charge there. The elements have r²SCAN's structures and magnetic orders in each method, but for weak moments and moves worth under 0.05 eV, and any change that r²SCAN found in a larger supercell is added in each. Unless it's noted otherwise, the r²SCAN and rev-vdW-DF2 values are VASP's, shifted by our DFT code's difference from it on single points in r²SCAN. The HSE06 value comes from the same code and supercells as its levels, with no dispersion forces. The rev-vdW-DF2 value comes from single points in VASP on r²SCAN's structures and spins, at each charge within 0.5 eV of the lowest in r²SCAN. HSE06's and rev-vdW-DF2's formation energies haven't been checked against measurements. HSE06's value rests on elemental Y, and a hybrid is poorly suited to a metal with partly filled d bands.", "r²SCAN": {"program": "VASP, shifted towards our DFT code", "charge": 0, "energy_eV": 5.87}, "HSE06": {"program": "our DFT code", "charge": 0, "energy_eV": 5.72, "by_charge_with_fermi_level_at_valence_band_top_eV": {"0": 5.72, "−2": 15.77}}, "rev-vdW-DF2": {"program": "VASP, shifted towards our DFT code", "charge": 0, "energy_eV": 5.74}, "agreement": {"on_the_sign": "they agree", "spread_eV": 0.15, "spread_as_percent_of_the_mean_size": 3}}, "explaining_quantities": {"about": "These are for the first supercell, and the charges that came out stable, except those whose energy is only an estimate. Each functional relaxes from the last one's structure, and stops once it's predicted to gain under 8 meV more (16 in r²SCAN, after its first step), so distances may be a few hundredths of an Å off its own minimum, or still the last one's. One k-point can split bonds that should be equal, by as much as 6% for a soft centre in a narrow gap, and so a splitting of that size doesn't show a real distortion. A guest's move off its site may be false too. Orbitals are Kohn–Sham ones at the supercell's one k-point, which misses the band edges, and count from that functional's own valence-band top with no correction for the cell's charge, so they aren't transition levels. The nearest atoms needn't all be bonded.", "host_band_edges_on_r²SCAN's_structure_with_the_mean_potentials_aligned": {"r²SCAN": {"valence_band_top_eV": 0.0, "conduction_band_bottom_eV": 5.5}, "HSE06": {"valence_band_top_eV": -0.74, "conduction_band_bottom_eV": 5.89}}, "host_static_permittivity_in_r²SCAN_principal_values": [11.8, 12.6, 12.6], "r²SCAN": {"moments_and_shares": "within VASP's atomic spheres", "nearest_atoms_of_the_replaced_atom_Å": {"O": [2.26, 2.26, 2.26, 2.27], "F": [2.42, 2.43, 2.43, 2.43]}, "by_charge": {"+3": {"is_settled": false, "nearest_atoms_Å": {"O": [1.84, 1.84, 2.09, 2.58], "F": [1.9, 2.01, 2.77, 2.83]}, "guest_off_its_site_Å": 0.67, "largest_move_of_a_host_atom_Å": 1.26, "the_cell's_moment_μB": 1, "moment_on_the_guest_μB": -0.01, "highest_filled_orbital": {"eV": 0.0, "percent_on_the_guest": 0}, "lowest_empty_orbital": {"eV": 0.46, "percent_on_the_guest": 0}}, "+2": {"is_settled": false, "nearest_atoms_Å": {"O": [1.88, 1.88, 1.95, 2.5], "F": [1.93, 2.11, 2.83, 2.86]}, "guest_off_its_site_Å": 0.53, "largest_move_of_a_host_atom_Å": 1.27, "the_cell's_moment_μB": 0, "highest_filled_orbital": {"eV": 0.0, "percent_on_the_guest": 0}, "lowest_empty_orbital": {"eV": 4.36, "percent_on_the_guest": 2}}, "+1": {"is_settled": false, "nearest_atoms_Å": {"O": [1.86, 1.86, 1.89, 1.99], "F": [2.67, 2.69, 2.98, 2.98]}, "guest_off_its_site_Å": 0.42, "largest_move_of_a_host_atom_Å": 0.54, "percent_of_the_trapped_carrier_on_the_guest": 1}, "0": {"nearest_atoms_Å": {"O": [1.89, 1.89, 1.89, 1.96], "F": [2.97, 2.99, 3.02, 3.03]}, "guest_off_its_site_Å": 0.56, "largest_move_of_a_host_atom_Å": 0.32, "the_cell's_moment_μB": 0, "highest_filled_orbital": {"eV": -0.06, "percent_on_the_guest": 0}, "lowest_empty_orbital": {"eV": 5.26, "percent_on_the_guest": 32}}, "-2": {"no_atom_moved_in_this_functional": true, "nearest_atoms_Å": {"O": [2.29, 2.41, 2.45, 2.47], "F": [2.69, 2.71, 2.74, 2.75]}, "guest_off_its_site_Å": 0.09, "largest_move_of_a_host_atom_Å": 0.25, "the_cell's_moment_μB": 0, "highest_filled_orbital": {"eV": 2.69, "percent_on_the_guest": 53}, "lowest_empty_orbital": {"eV": 5.68, "percent_on_the_guest": 0}}}}, "HSE06": {"moments_and_shares": "Hirshfeld's and Voronoi's, in our DFT code", "nearest_atoms_of_the_replaced_atom_Å": {"O": [2.26, 2.26, 2.26, 2.26], "F": [2.43, 2.43, 2.43, 2.43]}, "by_charge": {"+3": {"is_settled": false, "nearest_atoms_Å": {"O": [1.85, 1.85, 2.1, 2.58], "F": [1.89, 2.0, 2.85, 2.89]}, "guest_off_its_site_Å": 0.71, "largest_move_of_a_host_atom_Å": 1.24, "the_cell's_moment_μB": 1, "moment_on_the_guest_μB": 0.01, "highest_filled_orbital": {"eV": -0.04, "percent_on_the_guest": 0}, "lowest_empty_orbital": {"eV": 2.29, "percent_on_the_guest": 0}}, "+2": {"is_settled": false, "nearest_atoms_Å": {"O": [1.87, 1.87, 1.94, 2.49], "F": [1.93, 2.12, 2.85, 2.88]}, "guest_off_its_site_Å": 0.53, "largest_move_of_a_host_atom_Å": 1.28, "the_cell's_moment_μB": 0, "highest_filled_orbital": {"eV": 0.02, "percent_on_the_guest": 0}, "lowest_empty_orbital": {"eV": 6.26, "percent_on_the_guest": 4}}, "0": {"is_settled": false, "nearest_atoms_Å": {"O": [1.88, 1.88, 1.89, 1.94], "F": [2.98, 3.0, 3.03, 3.07]}, "guest_off_its_site_Å": 0.57, "largest_move_of_a_host_atom_Å": 0.32, "the_cell's_moment_μB": 0, "highest_filled_orbital": {"eV": -0.05, "percent_on_the_guest": 0}, "lowest_empty_orbital": {"eV": 6.53, "percent_on_the_guest": 23}}, "-2": {"is_settled": false, "nearest_atoms_Å": {"O": [2.28, 2.43, 2.46, 2.48], "F": [2.71, 2.73, 2.77, 2.78]}, "guest_off_its_site_Å": 0.1, "largest_move_of_a_host_atom_Å": 0.27, "the_cell's_moment_μB": 0, "highest_filled_orbital": {"eV": 2.98, "percent_on_the_guest": 49}, "lowest_empty_orbital": {"eV": 6.8, "percent_on_the_guest": 1}}}}, "DD-RSH-CAM": {"moments_and_shares": "Hirshfeld's and Voronoi's, in our DFT code", "nearest_atoms_of_the_replaced_atom_Å": {"O": [2.26, 2.26, 2.26, 2.26], "F": [2.43, 2.43, 2.43, 2.43]}, "by_charge": {"+3": {"is_settled": false, "nearest_atoms_Å": {"O": [1.83, 1.83, 2.1, 2.59], "F": [1.85, 1.96, 2.93, 2.96]}, "guest_off_its_site_Å": 0.74, "largest_move_of_a_host_atom_Å": 1.28, "the_cell's_moment_μB": 1, "moment_on_the_guest_μB": 0.0, "highest_filled_orbital": {"eV": -0.04, "percent_on_the_guest": 0}, "lowest_empty_orbital": {"eV": 5.06, "percent_on_the_guest": 0}}, "+2": {"is_settled": false, "nearest_atoms_Å": {"O": [1.85, 1.85, 1.92, 2.49], "F": [1.88, 2.12, 2.92, 2.94]}, "guest_off_its_site_Å": 0.55, "largest_move_of_a_host_atom_Å": 1.34, "the_cell's_moment_μB": 0, "highest_filled_orbital": {"eV": -0.04, "percent_on_the_guest": 0}, "lowest_empty_orbital": {"eV": 8.58, "percent_on_the_guest": 4}}, "0": {"is_settled": false, "nearest_atoms_Å": {"O": [1.86, 1.86, 1.86, 1.91], "F": [3.05, 3.07, 3.09], "Y": [3.17]}, "guest_off_its_site_Å": 0.63, "largest_move_of_a_host_atom_Å": 0.35, "the_cell's_moment_μB": 0, "highest_filled_orbital": {"eV": -0.09, "percent_on_the_guest": 0}, "lowest_empty_orbital": {"eV": 8.54, "percent_on_the_guest": 16}}, "-2": {"is_settled": false, "nearest_atoms_Å": {"O": [2.24, 2.45, 2.48, 2.5], "F": [2.76, 2.77, 2.81, 2.86]}, "guest_off_its_site_Å": 0.12, "largest_move_of_a_host_atom_Å": 0.31, "the_cell's_moment_μB": 0, "highest_filled_orbital": {"eV": 3.49, "percent_on_the_guest": 52}, "lowest_empty_orbital": {"eV": 8.71, "percent_on_the_guest": 2}}}}}, "structure": {"host": {"relaxed_in": "r²SCAN", "relaxed_by": "our DFT code", "cell": {"a": 3.796, "c": 18.899}, "sites": [["Y", "6c", 0, 0, 0.2415], ["O", "6c", 0, 0, 0.1213], ["F", "6c", 0, 0, 0.3695]], "starting_structure": "a measured one from the Crystallography Open Database"}, "defect_in_r²SCAN": {"supercell_vectors_Å": [[7.592, -6.575, 0.0], [-7.592, -2.192, 6.3], [-1.898, -7.671, -6.3]], "the_16_nearest_atoms_from_the_guest_by_charge_Å": {"+3, not settled": [["O", -0.39, -1.64, -0.73], ["O", 1.21, 1.19, -0.72], ["F", -0.46, 0.31, 1.82], ["F", 1.54, -0.88, 0.94], ["O", -1.43, 0.85, -1.26], ["O", -0.79, 0.48, -2.4], ["F", -2.56, -0.73, 0.78], ["F", -0.64, 2.64, 0.78], ["Y", 1.45, -3.02, -0.23], ["Y", 3.34, 0.36, -0.22], ["Y", 1.43, -0.76, 3.27], ["Y", -0.53, -1.98, -3.09], ["Y", 1.45, 1.48, -3.08], ["Y", -2.45, -2.92, -0.18], ["Y", 1.3, 3.59, -0.2], ["O", 3.28, -1.8, -0.78]], "+2, not settled": [["O", 1.35, 1.17, -0.6], ["O", -0.31, -1.75, -0.62], ["F", -0.41, 0.26, 1.87], ["O", -1.33, 0.78, -1.2], ["F", 1.6, -0.93, 1.01], ["O", -0.56, 0.34, -2.42], ["F", -2.53, -0.87, 0.94], ["F", -0.51, 2.66, 0.93], ["Y", 1.52, -3.06, -0.15], ["Y", 3.41, 0.28, -0.13], ["Y", 1.49, 1.39, -2.94], ["Y", -0.44, -1.97, -2.96], ["Y", 1.51, -0.82, 3.34], ["Y", -2.35, -2.99, -0.1], ["Y", 1.42, 3.53, -0.1], ["O", 3.38, -1.89, -0.68]], "+1, not settled": [["O", -0.13, -1.85, -0.14], ["O", 1.54, 1.04, -0.13], ["O", -1.63, 0.95, -0.11], ["O", -0.29, 0.18, -1.96], ["F", 1.91, -1.1, 1.51], ["F", -0.19, 0.14, 2.68], ["F", -2.31, -1.12, 1.51], ["F", -0.2, 2.57, 1.5], ["Y", -0.2, -2.1, -2.51], ["Y", 1.73, 1.23, -2.51], ["Y", -2.13, 1.23, -2.64], ["Y", 1.76, -3.15, 0.38], ["Y", 3.62, 0.1, 0.37], ["Y", 1.67, 3.38, 0.39], ["Y", -2.11, -3.15, 0.38], ["F", 1.64, -0.96, -3.47]], "0": [["O", 1.65, 0.92, 0.03], ["O", 0.0, -1.89, 0.01], ["O", -1.64, 0.94, 0.04], ["O", -0.01, 0.02, -1.96], ["F", -0.01, 2.42, 1.71], ["F", -2.11, -1.24, 1.72], ["F", 2.13, -1.24, 1.74], ["F", -0.01, 0.02, 3.03], ["Y", 0.0, -2.21, -2.35], ["Y", -1.92, 1.09, -2.35], ["Y", 1.92, 1.1, -2.35], ["Y", 1.84, 3.24, 0.58], ["Y", -3.74, -0.02, 0.57], ["Y", -1.85, 3.25, 0.56], ["Y", 1.92, -3.23, 0.57], ["Y", 3.76, -0.03, 0.56]], "-2": [["O", 0.01, 0.02, -2.29], ["O", 0.0, -2.35, -0.54], ["O", -2.07, 1.21, -0.52], ["O", 2.08, 1.22, -0.53], ["F", 2.09, -1.18, 1.21], ["F", -2.11, -1.18, 1.22], ["F", -0.02, 0.05, 2.74], ["F", 0.0, 2.45, 1.24], ["Y", 0.0, -2.17, -2.73], ["Y", -1.89, 1.11, -2.72], ["Y", 1.9, 1.12, -2.72], ["Y", 1.9, -3.24, 0.08], ["Y", -1.9, -3.25, 0.06], ["Y", 3.79, 0.02, 0.07], ["Y", -3.79, 0.03, 0.08], ["Y", 1.87, 3.31, 0.09]]}}}, "notes": {"on all the methods": ["Charges from +4 to −2 were calculated, in a supercell of 66 atoms whose images lie 10.0 Å apart. There, at one mean-value k-point, away from Γ, VASP relaxed 92 defect structures with PBEsol, and then, with r²SCAN, the best at each charge that the defect held. A relaxation stops, often at its first step in the second functional, once it is predicted to gain under 4 meV more in the first or 8 meV in the second (16 after its first step), and that gain is counted. One that runs out of steps may have up to 50 meV left. The size correction (after Kumagai and Oba) uses a static permittivity of 11.8 to 12.6 by axis. Of the structures in PBEsol, 48 began from random distortions, at charges of +3, +2, +1, 0, −1 and −2, and 29 of these came to no usable end. Where PBEsol left other forms near the best there, the lowest few were relaxed in r²SCAN too. Last, eleven in PBEsol began from the best structure of a nearby charge. That stage found no clearly lower state that is counted.", "An electron that might trap itself beside it wasn't sought.", "This Ga has no valence electron left to give once the defect's charge is 0, so at +2 the further holes are on the host's atoms.", "Only the nearest neighbours are listed, so longer bonds may be left out.", "Every value leaves out spin–orbit coupling, which in r²SCAN hardly changes the host's gap.", "The host was relaxed with its symmetry kept. On a coarser k-mesh that both codes took, VASP's gap with the supercell's PAW files differs from our DFT code's in HSE06 by −0.002 eV (+0.0%), and in DD-RSH-CAM by +0.013 eV (+0.2%).", "DD-RSH-CAM's share of exact exchange comes from the electronic permittivity in r²SCAN, and wasn't made self-consistent. Fitted to the screening in the random-phase approximation on r²SCAN's bands, its inverse range is 1.47 Å⁻¹.", "The search can still miss a lower structure. In 91 settled defects of a random sample, twelve further random starting structures at each charge that they held lowered the least energy at some Fermi level by over 0.1 eV in 11, in r²SCAN's first supercell. The median of those falls was 0.4 eV (17% of the gap), and the largest 1.9 eV. Counting unstable charges too, 27 of 424 states fell by over 0.1 eV. This record's values include no such further random structures.", "To scale any error here, 0.1 eV is 1.5% of this crystal's gap in HSE06. The tests and other runs of ours that the methods' notes cite mostly used earlier builds of the programs."], "on r²SCAN": ["Aligned by the mean electrostatic potential, HSE06's valence-band top lies 0.74 eV below r²SCAN's, and its conduction-band bottom 0.39 eV above r²SCAN's, whose gap is 5.50 eV with the supercell's settings. Unless it is said below, a deep level stays put while those edges move, so its depth changes by that edge's shift.", "With r²SCAN, VASP also relaxed the states that are stable or nearly so in a larger supercell, of 132 atoms whose images lie 12.8 Å apart, and corrected them likewise. That changed their energies by +0.26 eV at +3, +0.12 eV at +2, +0.16 eV at +1 with the hole trapped, +0.09 eV at +1 with the hole trapped in another way, +0.06 eV at 0, +0.01 eV at −1 and +0.01 eV at −2. The results include those changes, while the structures and the relaxation that follows a capture are the first cell's. Any other charge takes the change of the nearest one that was repeated without a trapped carrier. Counting from the valence-band top, the first cell alone gave (+3/+2) at 0.31 eV; (+2/+1) unsettled at 0.84 eV; (+1/0) at 1.08 eV; (0/−2) at 5.00 eV. Not all of that is settled. A still larger cell might move (+3/+2) by up to as much again, either way.", "The level (0/−2) takes more than one electron at once (negative U), and there the charge −1 lies 0.22 eV higher.", "At a charge of 0, it has 4 O at 1.89 to 1.96 Å, where Y had 4 O at 2.26 Å and 4 F at 2.43 Å (of which 4 F are now 2.97 to 3.03 Å away), and lies 0.6 Å off the site. At a charge of +2, it has 3 O at 1.88 to 1.95 Å and 2 F at 1.93 to 2.11 Å, where Y had 4 O at 2.26 Å and 4 F at 2.43 Å (of which 1 O is now 2.50 Å away and 2 F are now 2.83 to 2.86 Å away), and lies 0.5 Å off the site, and one O atom has moved 1.3 Å towards the defect's site, and two O have formed a bond of 1.51 Å. At a charge of −2, it has 4 O at 2.29 to 2.47 Å and 4 F at 2.69 to 2.75 Å, where Y had 4 O at 2.26 Å and 4 F at 2.43 Å. At a charge of +3, with one unpaired electron and 88% of the atoms' spin on two O, it has 3 O at 1.84 to 2.09 Å and 2 F at 1.90 to 2.01 Å, where Y had 4 O at 2.26 Å and 4 F at 2.43 Å (of which 1 O is now 2.58 Å away and 2 F are now 2.77 to 2.83 Å away), and lies 0.7 Å off the site, and one O atom has moved 1.3 Å towards the defect's site, and two O have formed a bond of 1.36 Å. At a charge of +1 the defect has the localised hole. 62% of its orbital is on one O, with 23% on another O nearby. The first O's bond to Ga, of 1.89 Å, hardly changes, and its 3 bonds to Y, of 2.37 to 2.41 Å, lengthen by between 0.19 and 0.23 Å. The O moves 0.19 Å relative to those neighbours.", "At a charge of −2 the defect can capture a hole from the valence-band top, which frees 4.76 eV. The atoms then move, by 3.3 amu^½ Å in mass-weighted distance, and give 1.73 eV to phonons, so the emission peaks at 3.03 eV. Of that relaxation, 0.45 eV is the correction for the cell's size, mostly for the ions' polarisation beyond it. The motion and its forces are only those within the cell. By the forces that set off that motion, the phonons' mean energy is 43 meV, and so the Huang–Rhys factor is 40. That makes the band 0.64 eV wide at half its height in the cold, and 0.78 eV at 300 K. The two states' parabolas cross 1.3 eV up, which is the classical barrier to capture without light. Any error in HSE06's gap passes into these energies. This capture is at the level (−1/−2), 4.76 eV above the valence-band top and 1.88 eV below the conduction-band bottom. That isn't among the levels above, since the state at a charge of −1 misses being stable by 0.22 eV where it comes nearest. In that state, with one unpaired electron and 55% of the atoms' spin on one Ga, it has 4 O at 2.04 to 2.14 Å, where Y had 4 O at 2.26 Å and 4 F at 2.43 Å (of which 4 F are now 2.84 to 2.94 Å away), and lies 0.3 Å off the site. Stiff modes rule the phonons' mean energy, so the Huang–Rhys factor is a lower bound. The hole is taken from its band's edge, though by this method it first traps itself in this crystal, by 0.97 eV, which would lower the zero-phonon line by as much. In our tests of an earlier version of this method in GaN, emission peaks were 0.15 to 0.9 eV too low, or 4 to 26% of its gap.", "At a charge of +3, some of the holes are in a bond between the host's own O atoms. In r²SCAN the lowest such bond that we found in the perfect crystal, calculated likewise, has its own level (+2/0) 0.69 eV above the valence-band top. The defect's state in r²SCAN lies 0.36 eV higher than it would with such holes in such bonds far away, so that method counts no charge from +3 up. A hole traps itself beside it by 0.99 eV, and in the perfect crystal by 0.97 eV, so the defect hardly binds it, and the energy and levels at a charge of +1 aren't counted. Whether a charge more positive than 0 is stable isn't known, since that turns on an energy that this method can't give.", "These numbers aren't settled, and are only for information. With the Fermi level at the valence-band top, the formation energy came out at −0.72 eV at a charge of +3, −0.56 eV at +2 and 0.30 eV at +1. A localised carrier's energy is from an orbital of the distorted cell without it, and moves with its band edge from r²SCAN to HSE06. Counted from the valence-band top, the runs put the level (+3/+2) at 0.17 eV, the level (+2/+1) at 0.86 eV and the level (+1/0) at 0.99 eV.", "F₂ and O₂ are taken as no richer than at 1000 K and 1 bar, and all else is at 0 K. With the Fermi level less than 1.01 eV below the conduction-band bottom its energy is below zero, so it would form until it had pushed the Fermi level back.", "HSE06 often makes so wide a gap too narrow, by a few tenths of an eV or, in the widest, by over 2 eV, so levels may lie further from one edge or both than is given, and one just inside the true gap may be missed. The edges' error also passes into the formation energies of charged states, and of those with a shallow or localised carrier.", "The chemical potentials rest on energies at 0 K in r²SCAN, by our DFT code, of the elements, the host and any competing phases, each relaxed within its symmetry and searched for lower magnetic states in small cells. Those phases were picked from lists of known and predicted crystals by earlier calculations and learned potentials' estimates, so one may have been missed. Unmeasured cells that seem to be only the host with a little of the guest weren't counted.", "The formation energy depends only on the difference between the two chemical potentials, and other pairs may give the same.", "The potentials depend on a compound of which our lists have no measured structure. If it isn't really so stable, the defect would usually cost less.", "Between the charges +3 and +2 this Ga's Bader charge changes by only 0.01 e, so the carriers that make that difference probably lie mostly on the host's atoms.", "Between the charges +2 and 0 this Ga's Bader charge changes by only 0.12 e, so the carriers that make that difference probably lie mostly on the host's atoms."], "on HSE06": ["Our DFT code then relaxed the perfect cell and eight of the defect's structures in HSE06, on the same lattice. The perfect cell's atoms moved by up to 0.01 Å, which gained 0.02 eV, and the defect's structures were given the same moves beforehand. The valence-band top and the gap of 6.64 eV are HSE06's by our DFT code for the crystal's own cell, whose atoms were relaxed likewise, but on a k-mesh and with its symmetry kept. That hardly changed the gap.", "The study in r²SCAN has these doubts. At a charge of +3, some of the holes are in a bond between the host's own O atoms. In r²SCAN the lowest such bond that we found in the perfect crystal, calculated likewise, has its own level (+2/0) 0.69 eV above the valence-band top. The defect's state in r²SCAN lies 0.36 eV higher than it would with such holes in such bonds far away, so that method counts no charge from +3 up. A hole traps itself beside it by 0.99 eV, and in the perfect crystal by 0.97 eV, so the defect hardly binds it, and the energy and levels at a charge of +1 aren't counted. Whether a charge more positive than 0 is stable isn't known, since that turns on an energy that this method can't give. The hybrid started only from its structures and what those became in the other hybrid, so a level beside a charge of +1 isn't settled here either.", "A charge of +3 isn't counted, since in r²SCAN the last carrier at +3 lies on the host, and is repelled by the defect.", "At each structure's end our DFT code searched for a lower electronic state, with the net spin free. The atoms were held in that search, so it can miss a state that is lower only once they have moved. For the states that count it found none more than 0.03 eV lower.", "At a charge of +1 the defect was also relaxed from the structure and spin that it has in DD-RSH-CAM, which gave no clearly lower state that it holds tightly.", "With r²SCAN, VASP also relaxed the states that are stable or nearly so in a larger supercell, of 132 atoms whose images lie 12.8 Å apart, and corrected them likewise. That changed their energies by +0.26 eV at +3, +0.12 eV at +2, +0.09 eV at +1, +0.06 eV at 0, +0.01 eV at −1 and +0.01 eV at −2. HSE06 wasn't run in that cell, and its energies at those charges are given the same changes. A still larger cell might move a level by up to as much again, either way. Any other charge takes the change of the nearest one that was repeated without a trapped carrier. Where its own hole is spread and not trapped, that state takes the change of the one without it.", "As the Fermi level rises through the gap, the defect's charge seems to go from +3 to +2, then 0, then −2. (+3/+2) isn't settled, and came out 0.29 eV above the valence-band top and 6.35 eV below the conduction-band bottom. (+2/0) isn't settled, and came out 1.09 eV above the valence-band top and 5.55 eV below the conduction-band bottom. It takes more than one electron at once (negative U), and there the charge +1 lies 0.64 eV higher. (0/−2) lies 5.02 eV above the valence-band top and 1.62 eV below the conduction-band bottom. It takes more than one electron at once (negative U), and there the charge −1 lies 0.33 eV higher.", "Counting from the valence-band top, the study from r²SCAN's energies, in the same gap, has (+3/+2) at 0.17 eV; (+2/+1) at 0.86 eV; (+1/0) at 0.99 eV; (0/−2) at 4.98 eV. That study's energy at a charge of +1 isn't plain r²SCAN's, whose self-interaction tends to spread a carrier. The trapped hole's energy is taken from its orbital, as calculated in the same structure without that carrier. Not all of that study's levels are settled.", "At a charge of 0, it has 4 O at 1.88 to 1.94 Å, where Y had 4 O at 2.26 Å and 4 F at 2.43 Å (of which 4 F are now 2.98 to 3.07 Å away), and lies 0.6 Å off the site. At a charge of +2, it has 3 O at 1.87 to 1.94 Å and 2 F at 1.93 to 2.12 Å, where Y had 4 O at 2.26 Å and 4 F at 2.43 Å (of which 1 O is now 2.49 Å away and 2 F are now 2.85 to 2.88 Å away), and lies 0.5 Å off the site, and one O atom has moved 1.3 Å towards the defect's site, and two O have formed a bond of 1.48 Å. At a charge of −2, it has 4 O at 2.28 to 2.48 Å and 3 F at 2.71 to 2.77 Å, where Y had 4 O at 2.26 Å and 4 F at 2.43 Å (of which 1 F is now 2.78 Å away). At a charge of +3, with one unpaired electron and 93% of the atoms' spin on two O, it has 3 O at 1.85 to 2.10 Å and 2 F at 1.89 to 2.00 Å, where Y had 4 O at 2.26 Å and 4 F at 2.43 Å (of which 1 O is now 2.58 Å away and 2 F are now 2.85 to 2.89 Å away), and lies 0.7 Å off the site, and one O atom has moved 1.2 Å towards the defect's site, and two O have formed a bond of 1.31 Å.", "The defect's own relaxation in HSE06 gained 0.10 eV at +3, 0.03 eV at +2, 0.04 eV at +1, 0.01 eV at 0, 0.01 eV at −1 and 0.01 eV at −2. With self-interaction taken out, the study in r²SCAN traps a hole 0.99 eV from the valence-band top, at a charge of +1. Methods can differ by half an eV or more on such a carrier, even on one structure.", "The following capture's numbers are only for information, and aren't settled, since one of its two states isn't counted as stable. At a charge of −2 the defect can capture a hole from the valence-band top, which frees 4.70 eV. The atoms then move, by 3.3 amu^½ Å in mass-weighted distance, and give 1.85 eV to phonons, so the emission peaks at 2.85 eV. Of that relaxation, 0.45 eV is the correction for the cell's size, mostly for the ions' polarisation beyond it. The motion and its forces are only those within the cell. By the forces that set off that motion, the phonons' mean energy is 44 meV, and so the Huang–Rhys factor is 42. That makes the band 0.68 eV wide at half its height in the cold, and 0.81 eV at 300 K. The two states' parabolas cross 1.1 eV up, which is the classical barrier to capture without light. Any error in HSE06's gap passes into these energies. This capture is at the level (−1/−2), 4.70 eV above the valence-band top and 1.94 eV below the conduction-band bottom. That isn't among the levels above, since the state at a charge of −1 misses being stable by 0.33 eV where it comes nearest. In that state, with one unpaired electron and 49% of the atoms' spin on one Ga, it has 4 O at 2.00 to 2.14 Å, where Y had 4 O at 2.26 Å and 4 F at 2.43 Å (of which 4 F are now 2.85 to 2.98 Å away), and lies 0.4 Å off the site.", "That near the valence-band top, and at so high a charge, (+3/+2) may not lie in the gap at all, given the error of the correction for the cell's size.", "HSE06 often makes so wide a gap too narrow, by a few tenths of an eV or, in the widest, by over 2 eV, so levels may lie further from one edge or both than is given, and one just inside the true gap may be missed.", "The search can miss holes that are trapped on separate anions, and the hybrid was given a further start for them only where its notes say so, on one choice of atoms. So a state with several holes may lie lower than any here, by some tenths of an eV or more, which would move or add levels on the valence band's side.", "At a charge of +2, some of the holes are in a bond between the host's own O atoms. In HSE06 the lowest such bond that we found in the perfect crystal, calculated likewise, has its own level (+2/0) 0.91 eV above the valence-band top."], "on DD-RSH-CAM": ["Our DFT code then relaxed the perfect cell and seven of the defect's structures in DD-RSH-CAM, on the same lattice. The perfect cell's atoms moved by up to 0.01 Å, which gained 0.02 eV, and the defect's structures were given the same moves beforehand. The valence-band top and the gap of 8.52 eV are DD-RSH-CAM's by our DFT code for the crystal's own cell, whose atoms were relaxed likewise, but on a k-mesh and with its symmetry kept. That hardly changed the gap. DD-RSH-CAM's share of exact exchange falls from 100% at short range to 31% at long range, which is the inverse of the crystal's electronic permittivity, and is half way between at 0.3 Å.", "The study in r²SCAN has these doubts. At a charge of +3, some of the holes are in a bond between the host's own O atoms. In r²SCAN the lowest such bond that we found in the perfect crystal, calculated likewise, has its own level (+2/0) 0.69 eV above the valence-band top. The defect's state in r²SCAN lies 0.36 eV higher than it would with such holes in such bonds far away, so that method counts no charge from +3 up. A hole traps itself beside it by 0.99 eV, and in the perfect crystal by 0.97 eV, so the defect hardly binds it, and the energy and levels at a charge of +1 aren't counted. Whether a charge more positive than 0 is stable isn't known, since that turns on an energy that this method can't give. The hybrid started only from its structures, so a level beside a charge of +1 isn't settled here either.", "A charge of +3 isn't counted, since in r²SCAN the last carrier at +3 lies on the host, and is repelled by the defect.", "At each structure's end our DFT code searched for a lower electronic state, with the net spin free. The atoms were held in that search, so it can miss a state that is lower only once they have moved. For the states that count it found none more than 0.03 eV lower.", "With r²SCAN, VASP also relaxed the states that are stable or nearly so in a larger supercell, of 132 atoms whose images lie 12.8 Å apart, and corrected them likewise. That changed their energies by +0.26 eV at +3, +0.12 eV at +2, +0.09 eV at +1, +0.06 eV at 0, +0.01 eV at −1 and +0.01 eV at −2. DD-RSH-CAM wasn't run in that cell, and its energies at those charges are given the same changes. A still larger cell might move a level by up to as much again, either way. Any other charge takes the change of the nearest one that was repeated without a trapped carrier. Where its own hole is spread and not trapped, that state takes the change of the one without it.", "As the Fermi level rises through the gap, the defect's charge seems to go from +3 to +2, then 0, then −2. (+3/+2) isn't settled, and came out 1.68 eV above the valence-band top and 6.85 eV below the conduction-band bottom. (+2/0) isn't settled, and came out 2.34 eV above the valence-band top and 6.18 eV below the conduction-band bottom. It takes more than one electron at once (negative U), and there the charge +1 lies 0.41 eV higher. (0/−2) lies 6.42 eV above the valence-band top and 2.10 eV below the conduction-band bottom. It takes more than one electron at once (negative U), and there the charge −1 lies 0.35 eV higher.", "Counting from the valence-band top, the study from r²SCAN's energies, in HSE06's gap of 6.6 eV, has (+3/+2) at 0.17 eV; (+2/+1) at 0.86 eV; (+1/0) at 0.99 eV; (0/−2) at 4.98 eV. That puts (+3/+2) 6.47 eV, (+2/+1) 5.78 eV, (+1/0) 5.64 eV and (0/−2) 1.66 eV below HSE06's conduction-band bottom. That study's energy at a charge of +1 isn't plain r²SCAN's, whose self-interaction tends to spread a carrier. The trapped hole's energy is taken from its orbital, as calculated in the same structure without that carrier. Not all of that study's levels are settled.", "At a charge of 0, it has 4 O at 1.86 to 1.91 Å, where Y had 4 O at 2.26 Å and 4 F at 2.43 Å (of which 4 F are now 3.05 to 3.20 Å away), and lies 0.6 Å off the site. At a charge of +2, it has 3 O at 1.85 to 1.92 Å and 2 F at 1.88 to 2.12 Å, where Y had 4 O at 2.26 Å and 4 F at 2.43 Å (of which 1 O is now 2.49 Å away and 2 F are now 2.93 Å away), and lies 0.5 Å off the site, and one O atom has moved 1.3 Å towards the defect's site, and two O have formed a bond of 1.45 Å. At a charge of −2, it has 4 O at 2.24 to 2.50 Å, where Y had 4 O at 2.26 Å and 4 F at 2.43 Å (of which 4 F are now 2.76 to 2.86 Å away). At a charge of +3, with one unpaired electron and 96% of the atoms' spin on two O, it has 3 O at 1.83 to 2.10 Å and 2 F at 1.85 to 1.96 Å, where Y had 4 O at 2.26 Å and 4 F at 2.43 Å (of which 1 O is now 2.59 Å away and 2 F are now 2.93 to 2.96 Å away), and lies 0.7 Å off the site, and one O atom has moved 1.3 Å towards the defect's site, and two O have formed a bond of 1.29 Å.", "The defect's own relaxation in DD-RSH-CAM gained 0.23 eV at +3, 0.11 eV at +2, 0.25 eV at +1, 0.06 eV at 0, 0.06 eV at −1 and 0.06 eV at −2. With self-interaction taken out, the study in r²SCAN traps a hole 0.99 eV from the valence-band top, at a charge of +1. Methods can differ by half an eV or more on such a carrier, even on one structure.", "The following capture's numbers are only for information, and aren't settled, since one of its two states isn't counted as stable. At a charge of +2 the defect can capture an electron from the conduction-band bottom, which frees 5.77 eV. The atoms then move, by 8.9 amu^½ Å in mass-weighted distance, and give 5.18 eV to phonons, so the emission peaks at 0.59 eV. Of that relaxation, 0.40 eV is the correction for the cell's size, mostly for the ions' polarisation beyond it. The motion and its forces are only those within the cell. Any error in DD-RSH-CAM's gap passes into these energies. So this capture's relaxation may include a step from one well to another, which one pair of parabolas doesn't describe, and no phonon energy, Huang–Rhys factor, barrier or width is given. This capture is at the level (+2/+1), 2.75 eV above the valence-band top and 5.77 eV below the conduction-band bottom. That isn't among the levels above, since the state at a charge of +1 misses being stable by 0.41 eV where it comes nearest. In that state, with one unpaired electron and 88% of the atoms' spin on one O, it has 4 O at 1.83 to 1.92 Å, where Y had 4 O at 2.26 Å and 4 F at 2.43 Å (of which 4 F are now 2.86 to 3.17 Å away), and lies 0.6 Å off the site.", "In our tests on oxides of Zn, Cd or main-group metals, DD-RSH-CAM's gap was usually wider than the measured one, in nine of them by 0.7 eV on average. So this gap may be too wide, and levels may lie nearer one edge or both than is given.", "The search can miss holes that are trapped on separate anions, and the hybrid was given a further start for them only where its notes say so, on one choice of atoms. So a state with several holes may lie lower than any here, by some tenths of an eV or more, which would move or add levels on the valence band's side.", "At a charge of +2, some of the holes are in a bond between the host's own O atoms. In DD-RSH-CAM the lowest such bond that we found in the perfect crystal, calculated likewise, has its own level (+2/0) 2.20 eV above the valence-band top."]}, "run_times": ["HSE06 single point, with a search for lower states, in our DFT code, 2 runs (66 atoms): 251 s each on 8 vCPUs (AMD EPYC).", "HSE06 relaxation, with a search for lower states, in our DFT code, 9 runs (66 atoms): 174 to 1,361 s each on 8 vCPUs (AMD EPYC, Intel Xeon).", "HSE06 band edges of the host in our DFT code (6 atoms): 12 s on 16 vCPUs (AMD EPYC).", "HSE06 relaxation of the host's own cell in our DFT code (6 atoms): 43 s on 8 vCPUs (AMD EPYC).", "HSE06 band edges of the host in our DFT code (6 atoms): 22 s on 8 vCPUs (AMD EPYC).", "DD-RSH-CAM single point, with a search for lower states, in our DFT code, 2 runs (66 atoms): 415 to 1,471 s each on 8 vCPUs (AMD EPYC).", "DD-RSH-CAM relaxation, with a search for lower states, in our DFT code, 8 runs (66 atoms): 368 to 3,739 s each on 8 vCPUs (AMD EPYC, Intel Xeon).", "DD-RSH-CAM band edges of the host in our DFT code (6 atoms): 27 s on 16 vCPUs (AMD EPYC).", "DD-RSH-CAM relaxation of the host's own cell in our DFT code (6 atoms): 59 s on 8 vCPUs (AMD EPYC).", "DD-RSH-CAM band edges of the host in our DFT code (6 atoms): 104 s on 8 vCPUs (Intel Xeon).", "HSE06 single point of a reference in our DFT code, 2 runs (2 to 4 atoms): 32 to 37 s each on 8 vCPUs (AMD EPYC).", "r²SCAN single point, with a search for lower states, in our DFT code, 6 runs (66 atoms): 31 to 116 s each on 8 vCPUs (AMD EPYC, Intel Xeon).", "r²SCAN single point of a reference in our DFT code, 2 runs (2 to 4 atoms): 5 to 7 s each on 8 vCPUs (AMD EPYC).", "G₀W₀ of the host in our DFT code (6 atoms): 42 s on 16 vCPUs (AMD EPYC).", "G₀W₀ of a doped supercell in our DFT code, 3 runs (66 atoms): 52 to 199 s each on 16 vCPUs (AMD EPYC)."]}